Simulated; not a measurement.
{"formula": "C16H10AgClN2O4", "space_group": "Pc", "property": "orbital make-up of the electronic states", "method": {"name": "r²SCAN+rVV10, with Löwdin's projections of the states", "program": "our DFT code", "known_error": "In our tests on 61 crystals, our DFT code and VASP agreed within 0.05 eV on a centre and 1 point on a share nine times in ten, but another choice of orbitals often changes a share by 10 to 60% of itself, and typically moves a centre by 0.1 eV, or by 0.3 for an early metal's d and 0.7 for a metal's p."}, "notes": ["Our DFT code projects the states on free atoms' orbitals, made orthogonal by Löwdin's method, and our own script averages over energy, so counts and shares are approximate.", "A shell's centre is the mean energy of the middle 80% of its filled states, over all its element's atoms, and its marks are the means around their 10% and 90% points. Its count includes its share of the bonds, so a formally empty shell has one too.", "Energies are from the valence-band top, and states are counted down to −12 eV. A shell may have gaps between its marks, so its centre is a mean and needn't be a level. Weight in a distant band can pull a mark far out, and the centre too.", "The shares of the highest filled and the lowest empty state are means over any states that are degenerate with them. Those within 0.3 eV can differ, since a flatter band nearby can outweigh that state.", "The rest of the states lies in shells that aren't named, such as most elements' outer s, or in no orbital, as between the atoms. Most metals' empty p shells aren't projected on, so their neighbours' counts and shares take in part of that weight.", "The remaining notes are on the crystal's structure and ground state.", "r²SCAN+rVV10 puts Cu's and Ag's filled d levels too high, so such a compound's gap is typically 0.6 to 1.1 eV too narrow, and can close."], "caution": "Some of these results are doubtful; see the notes after them.", "values": {"filled_shells": {"Ag 4d": {"electrons_per_atom": 9.8, "centre_eV": -1.91, "lower_mark_eV": -3.6, "upper_mark_eV": -0.6}, "C 2p": {"electrons_per_atom": 2.7, "centre_eV": -4.83, "lower_mark_eV": -9.4, "upper_mark_eV": -1.0}, "O 2p": {"electrons_per_atom": 4.7, "centre_eV": -3.71, "lower_mark_eV": -8.3, "upper_mark_eV": -1.2}, "N 2p": {"electrons_per_atom": 3.5, "centre_eV": -5.02, "lower_mark_eV": -10.1, "upper_mark_eV": -1.3}, "H 1s": {"electrons_per_atom": 0.7, "centre_eV": -5.78, "lower_mark_eV": -9.7, "upper_mark_eV": -3.0}, "Cl 3p": {"electrons_per_atom": 1.4, "centre_eV": -8.21, "lower_mark_eV": -8.4, "upper_mark_eV": -6.7}}, "shares_within_0.3_eV_of_the_valence_band_top_percent": {"C 2p": 53, "Ag 4d": 24, "N 2p": 11, "O 2p": 3, "H 1s": 1, "the rest": 8}, "shares_within_0.3_eV_of_the_conduction_band_bottom_percent": {"C 2p": 49, "N 2p": 43, "Ag 4d": 1, "the rest": 6}, "shares_of_the_highest_filled_state_percent": {"Ag 4d": 34, "C 2p": 30, "N 2p": 17, "O 2p": 4, "H 1s": 2, "the rest": 14}, "shares_of_the_lowest_empty_state_percent": {"C 2p": 48, "N 2p": 43, "the rest": 7}}, "structure": {"cell": {"a": 10.566, "b": 5.348, "c": 13.404, "beta": 114.4}, "sites": [["Ag", "2a", -0.0028, 0.2005, -0.004], ["C", "2a", 0.083, 0.1431, 0.2394], ["C", "2a", 0.0957, 0.0141, 0.3331], ["C", "2a", 0.4632, 0.0365, 0.885], ["C", "2a", 0.4906, 0.1494, 0.4627], ["C", "2a", 0.5528, 0.4587, 0.1302], ["C", "2a", 0.5645, 0.2139, 0.8942], ["C", "2a", 0.5822, 0.2785, 0.2103], ["C", "2a", 0.6215, 0.1685, 0.5514], ["C", "2a", 0.6503, 0.3564, 0.6367], ["C", "2a", 0.6942, 0.1968, 0.9796], ["C", "2a", 0.7122, 0.2739, 0.2991], ["C", "2a", 0.7261, -0.0033, 0.557], ["C", "2a", 0.7795, 0.3557, 0.7293], ["C", "2a", 0.8098, 0.454, 0.3081], ["C", "2a", 0.8611, 0.0099, 0.648], ["C", "2a", 0.8813, 0.1663, 0.7383], ["O", "2a", 0.0567, 0.3464, 0.5822], ["O", "2a", 0.2142, 0.4564, 0.5055], ["O", "2a", 0.238, 0.0663, 0.5968], ["O", "2a", 0.2907, 0.4434, 0.6989], ["N", "2a", 0.9665, 0.1327, 0.1484], ["N", "2a", 0.9961, 0.139, 0.8325], ["H", "2a", 0.1669, 0.258, 0.2382], ["H", "2a", 0.1866, 0.034, 0.4095], ["H", "2a", 0.3624, 0.0485, 0.8167], ["H", "2a", 0.4091, 0.2802, 0.4554], ["H", "2a", 0.4526, 0.4534, 0.0614], ["H", "2a", 0.5044, 0.139, 0.2028], ["H", "2a", 0.5403, 0.3646, 0.8353], ["H", "2a", 0.737, 0.1279, 0.3603], ["H", "2a", 0.771, 0.3405, 0.9894], ["H", "2a", 0.9123, 0.443, 0.3749], ["Cl", "2a", 0.2015, 0.3289, 0.5966]], "relaxed_in": "r²SCAN+rVV10", "starting_structure": "a measured one from the Crystallography Open Database"}, "ground_state": {"method": "r²SCAN+rVV10", "program": "our DFT code", "energy_above_hull_meV_per_atom": 489, "magnetic_order": "none"}, "notes_on_the_results": {"notes": ["What a shell has below the lowest energy that is counted, as in the 2s bands of N, O and F, is left out, so its count can be short. That limit may run through a band here, so the marks and centres of N 2p may depend on it.", "The remaining notes are on the crystal's structure and ground state.", "The crystal's relaxation moved far from the starting structure.", "Its volume ends 6% smaller than in the measured structure from which it began. The calculation leaves out thermal and zero-point expansion."]}, "run_times": {"this_property": ["Our DFT code, r²SCAN+rVV10 single point with density of states (68 atoms, 45 k-points, 330-point k-mesh for the density of states): 4.5 min on 16 vCPUs (AMD EPYC)."]}}